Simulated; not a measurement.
{"reaction": "[Cd(H₂O)₇]²⁺ + Cl⁻ ⇌ [CdCl(H₂O)₅]⁺ + 2 H₂O", "what": "Binding of Cl⁻, to give Cd(II) with 1 × chloride, at a net charge of +1", "ligand": {"name": "chloride", "as_a_neutral_molecule": "HCl", "SMILES_without_its_movable_protons,_and_with_its_donors_numbered": "[Cl-:1]"}, "about": "An equilibrium in water at 25 °C and infinite dilution, of the sort that decides what wet etches, cleans and polishes dissolve and keep in solution. A complex here has one central atom, and is given in its lowest form found, with whatever number of bound waters that has. Ions and ligands are crossed to fill series, so many of these species would really precipitate, polymerise or react further, or form too slowly to be seen, and none of that is considered.", "series": ["Binding of Cl⁻, to give M(II) with 1 × chloride, at a net charge of +1", "Binding of L, with a charge of −1, to give Cd(II) with 1 × L, at a net charge of +1", "Binding of Cl⁻, to give Cd(II) with n × chloride, at a net charge of +2 − n"], "method": {"solvent": "There are two models of the water, both inside a continuum. The fuller one gives each solute 12 explicit outer waters, beyond any that are bound to its centre. The other has no outer waters. The continuum has no hydrogen bonds, and hydrates small or highly charged ions too weakly, so without outer waters a reaction that neutralises charge is often too favourable by many powers of ten.", "structures": "The learned potential OrbMol-v2, with a cheap continuum and corrections from DFT, searched the number of bound waters, the donors, the protons' places, the shape and the conformation. The lowest forms were then relaxed in B3LYP-D4 by PySCF, in C-PCM water with SMD's radii, with def2-SVP on H to F, def2-TZVP on heavier atoms (less the main groups' f functions), and diffuse functions on N, chalcogens and halogens. They were ranked by their free energy in ωB97M-V, the main method, less 8 kJ/mol for each bound water, which is our estimate of its gain from outer waters. The lowest was given outer waters, as were any close second and any likely form with one or two more bound waters, which may last only among outer ones. The lowest of those was then taken, by that method and the potential's vibrations, or by DFT's own where those were in doubt. It's used in every method. The model with no outer waters uses the form from which that cluster was begun, which needn't be its own lowest. Except under its clusters, a species is described below as it is with no outer waters.", "outer_waters": "The learned potential searched about 250 arrangements of the outer waters on that form, and B3LYP-D4 relaxed the whole of the likeliest cluster in which the solute keeps its protons and ligands. Its vibrations are from one-sided differences of DFT's forces, less the potential's estimate of their anharmonic error. A solute X has the chemical potential of X(H₂O)₁₂, less that of (H₂O)₁₂ at a twelfth of the liquid's concentration. One minimum so stands for the liquid's many arrangements. Bound waters may come off as it relaxes, which leaves more than 12 outer ones, and those further ones are subtracted at water's own chemical potential. The solute's conformation isn't searched again among the waters, so it may keep an inner hydrogen bond that they would really open. A free ligand, or an ion with only water's ligands, usually has the mean of two or three independent searches. Any CCSD(T) value with outer waters is ωB97M-V's, plus what CCSD(T) changes in the reaction without them, in which each proton is for this counted as H₃O⁺ less H₂O. There is none if a species has another form among the waters.", "free_energies": "All methods share the terms for nuclear motion: a rigid rotor with B3LYP-D4's unscaled harmonic vibrations, from differences of its forces, with Grimme's free-rotor entropy for modes under about 100 cm⁻¹. Small imaginary wavenumbers, which waters' nearly free turns often give, count as real. The terms include the spin's multiplicity and the symmetry number, which for a complex and its clusters is that of its donors on the nearest ideal polyhedron, halved if it's chiral and its ligand isn't. A linear complex has the whole molecule's, if that is larger. Other forms, conformers and orbital degeneracy aren't counted. Solutes are at 1 mol/L, and water is the pure liquid.", "energies": "Final energies are single points by PySCF, in the def2-TZVPD basis with density fitting, in SMD's continuum of water at 25 °C, with SMD18's radii for Br and I and at least 2 Å for each metal. Elements past Kr have def2's scalar-relativistic core potentials, and there is no other relativity, no spin–orbit coupling and no counterpoise correction. The second continuum is C-PCM, with 1.2 times the van der Waals radii (1.32 Å for H, and at least 2.4 Å for metals) and no surface tensions. The values in a vacuum are on the same structures. There most ions with two or more negative charges don't bind their last electrons, which only the basis holds in. CCSD(T) is a composite estimate of its basis limit in a vacuum, with ωB97M-V's solvation energy added: Hartree–Fock in quadruple zeta, MP2's correlation extrapolated from triple and quadruple zeta (both by PySCF), and Psi4's DLPNO-CCSD(T) less its local MP2 in triple zeta, with its normal cut-offs, but for a tight one on pairs and looser ones on triples. The bases are jun-cc-pV(n+d)Z for H, B to F and Al to Cl, cc-pwCVnZ for the d block, and aug-cc-pwCVnZ less its highest diffuse shell for the heavier p block, with core potentials from Cu on. The d block's outer cores and the heavier p block's d shells are correlated, and other cores are frozen. On 14 small reactions of ours, the local approximation was 0.014 eV (0.6% of their mean size) from canonical CCSD(T) on average, and at most 0.04 eV (3%), and bound every complex a little too weakly.", "water": "With outer waters, a water molecule's chemical potential is the step from (H₂O)₁₂ to (H₂O)₁₃, by the means of about 16 searches of each. Without them, it's that of one molecule in the continuum, at 55.34 mol/L.", "properties": "Charges, spins and Wiberg's bond orders are of ωB97M-V's orbitals in SMD, in intrinsic atomic orbitals that are built on the free atoms' Hartree–Fock orbitals. The frontier levels are that calculation's too, where the lowest empty one is often a diffuse state, and the dipole is about the centre of mass.", "tests": "Of 464 species that were searched again with twice the starts, 13 came out over 14 kJ/mol lower with outer waters, which is 2.5 powers of ten in a constant, and 13 as much higher. The largest fall was 25 kJ/mol. Of 925 searches of outer waters on ions that had several, 1 ended over 25 kJ/mol above their middle one, or the lower of two. Such a stray is left out, but wouldn't be noticed in a complex with a ligand, which nearly always has only one. In 189 reactions with no outer waters, ωB97M-V/def2-QZVPPD was 2.9 kJ/mol from the main method on average (4.2% of their free energies' mean size). In 189 reactions with no outer waters, ωB97M-V by Psi4 was 0.9 kJ/mol from the main method on average (1.3% of their free energies' mean size).", "runs": "The runs below include those on rival forms, whose warnings needn't apply to the forms that are used."}, "results": [{"model": "with 12 outer waters", "equation": "[Cd(H₂O)₇]²⁺ + Cl⁻ ⇌ [CdCl(H₂O)₅]⁺ + 2 H₂O", "known_error": "Against 553 binding constants that were measured, or follow from measured constants, ωB97M-V's values with 12 outer waters were 2.5 powers of ten off on average (50% of their mean size), with a mean error of +1.8. The other methods' average misses were: PBE0-D3(BJ) 3.3, r²SCAN-D4 2.9, CCSD(T) 2.5 (on 131). Between like-charged cases that differ only in the ion or the ligand, the 2741 changes were off by 67% of their measured mean size, and 92% of the 1754 of a power of ten or more had the right sign. Within one oxidation state, the 2708 changes were off by 67% of their measured mean size, and 92% of the 1736 of a power of ten or more had the right sign. The check of ωB97M-V, whose marks were 2 powers of ten, 50% and 85%, was missed. For the 270 with a ligand that we class, like this one, as binding by one donor, the mean error was +0.3, with a standard deviation of 1.9. For the 137 with this case's charges, the mean error was +1.3, with a standard deviation of 2.0. For the 25 with this ion, the mean error was +1.1, with a standard deviation of 2.6. For the 39 with this ligand, the mean error was −1.0, with a standard deviation of 2.0.", "scatter": "Independent searches of one solute's outer waters scatter by about 6 kJ/mol, which here is a standard deviation of about 1.4 in the value.", "log₁₀ K of binding": {"ωB97M-V": 3.5, "PBE0-D3(BJ)": 5.1, "r²SCAN-D4": 3.5, "CCSD(T)": 5.6}, "agreement": "The 4 methods agree in sign, and span 2.1, or 60% of ωB97M-V's value. They share the structures and the model of the water, whose errors aren't in that spread."}, {"model": "with no outer waters", "equation": "[Cd(H₂O)₇]²⁺ + Cl⁻ ⇌ [CdCl(H₂O)₅]⁺ + 2 H₂O", "known_error": "Against 553 binding constants that were measured, or follow from measured constants, ωB97M-V's values with no outer waters were 9.3 powers of ten off on average (185% of their mean size), with a mean error of +9.3. The other methods' average misses were: PBE0-D3(BJ) 10.0, r²SCAN-D4 10.1, LC-ωPBE-D3(BJ) 10.4, CCSD(T) 9.1 (on 188). Between like-charged cases that differ only in the ion or the ligand, the 2741 changes were off by 121% of their measured mean size, and 93% of the 1754 of a power of ten or more had the right sign. Within one oxidation state, the 2708 changes were off by 120% of their measured mean size, and 93% of the 1736 of a power of ten or more had the right sign. The check of ωB97M-V, whose marks were 2 powers of ten, 50% and 85%, was missed. For the 270 with a ligand that we class, like this one, as binding by one donor, the mean error was +6.9, with a standard deviation of 5.1. For the 137 with this case's charges, the mean error was +7.7, with a standard deviation of 4.2. For the 25 with this ion, the mean error was +6.9, with a standard deviation of 4.5. For the 39 with this ligand, the mean error was +8.3, with a standard deviation of 4.2.", "log₁₀ K of binding": {"ωB97M-V": 10.9, "PBE0-D3(BJ)": 12.4, "r²SCAN-D4": 11.1, "LC-ωPBE-D3(BJ)": 12.4, "CCSD(T)": 13.0}, "agreement": "The 5 methods agree in sign, and span 2.1, or 19% of ωB97M-V's value. They share the structures and the model of the water, whose errors aren't in that spread.", "in_another_continuum": {"ωB97M-V in C-PCM": 9.8}}], "free_energy's_parts_kJ_per_mol": {"ωB97M-V energy in a vacuum": -764.5, "ωB97M-V SMD solvation": 731.0, "B3LYP-D4 nuclear motion, with spin and symmetry": -28.8, "total with no outer waters": -62.3, "ωB97M-V change to the model with outer waters": 42.3, "total with 12 outer waters": -20.0}, "species": [{"species": "[Cd(H₂O)₇]²⁺", "spin": "singlet", "coordination_number": 7, "shape": "capped trigonal prismatic", "bonds_to_the_centre": [{"donor": "H₂O", "B3LYP-D4_lengths_Å": [2.363, 2.377, 2.39, 2.394, 2.402, 2.414, 2.434], "ωB97M-V_bond_orders": [0.1, 0.1, 0.09, 0.09, 0.09, 0.09, 0.08]}], "ωB97M-V_charges_e": {"Cd": 1.61, "H₂O, on average": 0.06}, "most_positive_proton": {"on": "O", "ωB97M-V_charge_e": 0.429, "B3LYP-D4_bond_length_Å": 0.971}, "ωB97M-V_levels_eV": {"highest filled": -11.826, "lowest empty": 0.205}, "ωB97M-V_dipole_D": 5.0, "ωB97M-V_SMD_solvation_energy_kJ_per_mol": -905.4, "CCSD_T1_diagnostic": 0.0099, "B3LYP-D4_zero_point_energy_kJ_per_mol": 440.9, "B3LYP-D4_symmetric_stretch_of_the_bonds_to_the_centre_cm⁻¹": 290, "symmetry_number": 2, "searched": {"relaxations by the learned potential": 264, "constitutions ranked by DFT": 12, "forms that DFT began to relax": 7}, "other_forms": [{"form": "[Cd(H₂O)₆]²⁺", "spin": "singlet", "shape": "octahedral", "donors": {"H₂O": 6}, "free_energy_above_it_with_no_outer_waters_kJ_per_mol": {"ωB97M-V": -4.4, "PBE0-D3(BJ)": -9.8, "r²SCAN-D4": -1.4, "LC-ωPBE-D3(BJ)": -11.4}}, {"form": "[Cd(H₂O)₅]²⁺", "spin": "singlet", "shape": "trigonal bipyramidal", "donors": {"H₂O": 5}, "free_energy_above_it_with_no_outer_waters_kJ_per_mol": {"ωB97M-V": 10.3, "PBE0-D3(BJ)": 2.7, "r²SCAN-D4": 17.3, "LC-ωPBE-D3(BJ)": -0.6}}], "forms_compared_with_outer_waters": {"about": "Each is from its own search, and as DFT left it. Their free energies are by ωB97M-V and the learned potential's vibrations, and are unsure by about 10 kJ/mol. ", "forms": [{"form": "[Cd(H₂O)₇]²⁺", "spin": "singlet", "shape": "capped trigonal prismatic", "donors": {"H₂O": 7}, "free_energy_kJ_per_mol": 0}, {"form": "[Cd(H₂O)₆]²⁺", "spin": "singlet", "shape": "octahedral", "donors": {"H₂O": 6}, "free_energy_kJ_per_mol": 0}]}, "its_clusters_with_outer_waters": [{"hydrogen_bonds_given_to_the_outer_waters": 13, "hydrogen_bonds_taken_from_them": 3, "ωB97M-V_charge_on_them_e": 0.59, "B3LYP-D4_bonds_to_the_centre_Å": {"H₂O": [2.393, 2.398, 2.408, 2.408, 2.417, 2.456, 2.457]}, "ωB97M-V_chemical_potential_less_that_with_no_outer_waters_kJ_per_mol": -9.7}, {"hydrogen_bonds_given_to_the_outer_waters": 14, "hydrogen_bonds_taken_from_them": 4, "ωB97M-V_charge_on_them_e": 0.58, "B3LYP-D4_bonds_to_the_centre_Å": {"H₂O": [2.386, 2.4, 2.403, 2.42, 2.434, 2.437, 2.493]}, "ωB97M-V_chemical_potential_less_that_with_no_outer_waters_kJ_per_mol": -15.1}]}, {"species": "Cl⁻", "spin": "singlet", "ωB97M-V_most_negative_donor's_charge_e": -1.0, "ωB97M-V_levels_eV": {"highest filled": -8.9, "lowest empty": 2.17}, "ωB97M-V_dipole_D": 0.0, "ωB97M-V_SMD_solvation_energy_kJ_per_mol": -269.7, "CCSD_T1_diagnostic": 0.0066, "B3LYP-D4_zero_point_energy_kJ_per_mol": 0.0, "symmetry_number": 1, "its_clusters_with_outer_waters": [{"hydrogen_bonds_given_to_the_outer_waters": 0, "hydrogen_bonds_taken_from_them": 4, "ωB97M-V_charge_on_them_e": -0.25, "ωB97M-V_chemical_potential_less_that_with_no_outer_waters_kJ_per_mol": -32.2}, {"hydrogen_bonds_given_to_the_outer_waters": 0, "hydrogen_bonds_taken_from_them": 4, "ωB97M-V_charge_on_them_e": -0.27, "ωB97M-V_chemical_potential_less_that_with_no_outer_waters_kJ_per_mol": -30.5}, {"hydrogen_bonds_given_to_the_outer_waters": 0, "hydrogen_bonds_taken_from_them": 4, "ωB97M-V_charge_on_them_e": -0.26, "ωB97M-V_chemical_potential_less_that_with_no_outer_waters_kJ_per_mol": -31.9}]}, {"species": "[CdCl(H₂O)₅]⁺", "spin": "singlet", "coordination_number": 6, "shape": "octahedral", "opposite_each_other": ["Cl and H₂O", "H₂O and H₂O", "H₂O and H₂O"], "bonds_to_the_centre": [{"donor": "Cl", "B3LYP-D4_lengths_Å": [2.485], "ωB97M-V_bond_orders": [0.27]}, {"donor": "H₂O", "B3LYP-D4_lengths_Å": [2.375, 2.38, 2.381, 2.39, 2.391], "ωB97M-V_bond_orders": [0.09, 0.09, 0.09, 0.09, 0.09]}], "ωB97M-V_charges_e": {"Cd": 1.54, "Cl": -0.82, "H₂O, on average": 0.05}, "most_positive_proton": {"on": "O", "ωB97M-V_charge_e": 0.429, "B3LYP-D4_bond_length_Å": 0.971}, "ωB97M-V_levels_eV": {"highest filled": -10.147, "lowest empty": 0.309}, "ωB97M-V_dipole_D": 13.63, "ωB97M-V_SMD_solvation_energy_kJ_per_mol": -382.6, "CCSD_T1_diagnostic": 0.0102, "B3LYP-D4_zero_point_energy_kJ_per_mol": 315.6, "symmetry_number": 4, "searched": {"relaxations by the learned potential": 264, "constitutions ranked by DFT": 8, "forms that DFT began to relax": 9}, "other_forms": [{"form": "[CdCl(H₂O)₆]⁺", "spin": "singlet", "shape": "pentagonal bipyramidal", "donors": {"Cl": 1, "H₂O": 6}, "free_energy_above_it_with_no_outer_waters_kJ_per_mol": {"ωB97M-V": 15.5, "PBE0-D3(BJ)": 18.5, "r²SCAN-D4": 13.3, "LC-ωPBE-D3(BJ)": 21.2}}, {"form": "[CdCl(H₂O)₄]⁺", "spin": "singlet", "shape": "trigonal bipyramidal", "donors": {"Cl": 1, "H₂O": 4}, "free_energy_above_it_with_no_outer_waters_kJ_per_mol": {"ωB97M-V": 2.0, "PBE0-D3(BJ)": -1.3, "r²SCAN-D4": 5.5, "LC-ωPBE-D3(BJ)": -2.1}}], "B3LYP-D4_harmonic_wavenumbers_cm⁻¹": "60i 41i 48 56 68 75 77 78 85 91 102 107 108 126 188 203 249 250 262 284 374 395 396 403 409 468 482 491 499 502 1571 1574 1578 1580 1584 3750 3750 3752 3752 3753 3827 3827 3828 3828 3829", "B3LYP-D4_atoms_Å": "Cd 0.000 0.000 0.000; Cl -0.436 -2.392 0.515; O -2.038 0.985 0.769; O 0.478 2.260 -0.551; O 0.967 0.678 2.067; O 2.211 -0.298 -0.829; O -0.865 -0.023 -2.228; H -2.660 1.129 0.037; H -2.509 0.400 1.384; H 0.575 2.384 -1.510; H -0.253 2.846 -0.296; H 0.551 1.487 2.409; H 0.844 0.019 2.769; H 2.249 -0.973 -1.527; H 2.559 0.509 -1.241; H -1.356 0.790 -2.431; H -1.505 -0.741 -2.360", "its_clusters_with_outer_waters": [{"hydrogen_bonds_given_to_the_outer_waters": 10, "hydrogen_bonds_taken_from_them": 5, "ωB97M-V_charge_on_them_e": 0.39, "B3LYP-D4_bonds_to_the_centre_Å": {"Cl": [2.595], "H₂O": [2.331, 2.341, 2.38, 2.393, 2.417]}, "ωB97M-V_chemical_potential_less_that_with_no_outer_waters_kJ_per_mol": -19.8}], "the_first_cluster's_B3LYP-D4_atoms_Å": "Cd 0.000 0.000 0.000; Cl -0.719 -2.491 -0.104; O -1.935 0.611 1.243; O 0.256 2.378 -0.098; O 1.208 -0.137 1.989; O 2.097 -0.309 -0.994; O -1.002 0.483 -2.146; H -2.707 0.747 0.638; H -2.183 -0.167 1.796; H 0.899 2.614 -0.821; H -0.615 2.712 -0.402; H 1.524 0.771 2.193; H 0.680 -0.429 2.781; H 1.999 -0.038 -1.938; H 2.732 0.340 -0.606; H -1.413 1.371 -2.029; H -1.756 -0.136 -2.277; O -1.465 2.781 2.861; H -2.287 3.291 2.912; H -1.667 2.028 2.253; O 1.414 0.699 -3.445; H 0.468 0.582 -3.208; H 1.531 0.395 -4.374; O -0.789 1.538 5.202; H -1.078 2.033 4.395; H -1.553 1.554 5.798; O 1.867 -0.129 -6.043; H 1.476 0.460 -6.707; H 1.494 -1.002 -6.244; O -3.075 -1.318 -1.906; H -3.504 -1.900 -2.552; H -2.511 -1.895 -1.348; O 1.970 2.505 2.003; H 1.236 2.698 1.376; H 1.970 3.211 2.666; O -0.218 -0.940 4.135; H -0.476 -0.087 4.561; H -1.032 -1.275 3.703; O -2.204 2.839 -1.319; H -2.518 3.563 -1.881; H -2.998 2.321 -1.056; O -2.341 -1.780 2.527; H -1.959 -2.261 1.761; H -3.200 -2.192 2.705; O 2.137 2.926 -1.969; H 2.854 2.577 -1.398; H 1.952 2.200 -2.607; O 3.701 1.694 0.025; H 3.253 2.037 0.833; H 4.640 1.612 0.245; O -3.977 0.896 -0.538; H -3.829 0.074 -1.063; H -4.895 0.868 -0.231"}], "run_times": ["a search by a learned potential (OrbMol-v2, with a cheap continuum), with single points by B3LYP-D4 in C-PCM water in PySCF, 3 runs (3 to 25 atoms): 18 to 315 s each on 8 vCPUs (AMD EPYC, Intel Xeon).", "relaxation of the likeliest forms by B3LYP-D4 in C-PCM water, in PySCF, 5 runs (14 to 25 atoms): 116 to 539 s each on 8 vCPUs (AMD EPYC, Intel Xeon).", "a search by a learned potential (OrbMol-v2, with a cheap continuum), with single points and forces by B3LYP-D4 in C-PCM water in PySCF, 2 runs (20 to 25 atoms): 209 to 228 s each on 8 vCPUs (AMD EPYC, Intel Xeon).", "relaxation of the likeliest forms by B3LYP-D4 in C-PCM water, in PySCF (3 atoms): 17 s on 4 vCPUs (AMD EPYC).", "vibrations by B3LYP-D4 in C-PCM water, in PySCF (3 atoms): 5 s on 4 vCPUs (AMD EPYC).", "def2-TZVPD single points in PySCF, in four functionals in SMD water, and in ωB97M-V also in C-PCM and a vacuum, 13 runs (1 to 22 atoms): 9 to 741 s each on 4 vCPUs (AMD EPYC, Intel Xeon).", "vibrations by B3LYP-D4 in C-PCM water, in PySCF, 7 runs (14 to 22 atoms): 120 to 408 s each on 16 vCPUs (AMD EPYC, Intel Xeon).", "a search of outer waters by a learned potential (OrbMol-v2, with a cheap continuum), 9 runs (37 to 58 atoms): 419 to 1,625 s each on 32 vCPUs (AMD EPYC, Intel Xeon).", "relaxation with outer waters by B3LYP-D4 in C-PCM water, in PySCF, 9 runs (37 to 58 atoms): 310 to 903 s each on 16 vCPUs (AMD EPYC, Intel Xeon).", "def2-TZVPD single points in PySCF, in three functionals in SMD water, 3 runs (56 to 58 atoms): 672 to 724 s each on 32 vCPUs (AMD EPYC, Intel Xeon).", "def2-TZVPD single points in PySCF, in three functionals in SMD water, 3 runs (53 to 55 atoms): 931 to 1,082 s each on 16 vCPUs (AMD EPYC).", "vibrations with outer waters by B3LYP-D4 in C-PCM water, in PySCF, 9 runs (37 to 58 atoms): 642 to 2,785 s each on 32 vCPUs (AMD EPYC).", "single point by B3LYP-D4 in C-PCM water, in PySCF (1 atoms): 11 s on 4 vCPUs (AMD EPYC).", "def2-TZVPD single points in PySCF, in three functionals in SMD water, 3 runs (37 atoms): 535 to 639 s each on 8 vCPUs (AMD EPYC, Intel Xeon)."]}